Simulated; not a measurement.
{"formula": "Cu8Zn2Si", "space_group": "C2/m", "property": "plasma frequency and Fermi velocity", "method": {"name": "r²SCAN", "program": "The DFT code and BoltzTraP2 26.3.1", "known_error": "In our tests on 28 metals, its plasma frequencies missed the measured ones by 13% in the median and were mostly too high, most of all in the magnets Fe and FeSn, at 1.7 and 2.6 times the measured."}, "notes": ["BoltzTraP2 interpolated the bands from 9898 irreducible k-points. The sums over the Fermi surface are at 300 K, without spin–orbit coupling. The plasma frequency is Drude's, unscreened. All electrons are taken to have one mean free path λ, which isn't calculated. Correlations that make electrons heavier are left out."], "structure": {"cell": {"a": 12.946, "b": 3.664, "c": 5.714, "beta": 105.91}, "sites": [["Cu", "4i", 0.0891, 0, 0.4423], ["Cu", "4i", 0.1782, 0, 0.911], ["Cu", "4i", 0.3638, 0, 0.8227], ["Cu", "4i", 0.4573, 0, 0.2732], ["Zn", "4i", 0.2784, 0, 0.3596], ["Si", "2a", 0, 0, 0]], "relaxed_in": "r²SCAN", "starting_structure": "a calculated one from the Alexandria database"}, "values": {"plasma_frequency_eV": 7.26, "rms_fermi_velocity_1e5_m_per_s": 9.48, "resistivity_times_mean_free_path_1e-16_ohm_m2": 9.19, "lowest_plasma_frequency_eV": 6.83, "highest_plasma_frequency_eV": 7.47, "resistivity_times_mean_free_path_along_best_axis_1e-16_ohm_m2": 8.65, "resistivity_times_mean_free_path_along_worst_axis_1e-16_ohm_m2": 10.3}, "ground_state": {"method": "r²SCAN", "program": "dft", "energy_above_hull_meV_per_atom": 14, "magnetic_order": "none"}, "notes_on_the_results": {"notes": ["The plasma frequency is 7.47 eV along b, 7.46 at 21° from [101] and 6.83 at 23° from [10−1], with a root mean square of 7.26. On their own k-mesh, these sums have 0.27 states per eV and atom at the Fermi level.", "The resistivity times λ is 8.65 × 10⁻¹⁶ Ω m² at 17° from [101], 8.76 along b and 10.3 at 26° from [10−1], with a harmonic mean of 9.19."]}, "run_times": {"this_property": ["r²SCAN single point with band energies, 25 runs (11 atoms, 384 k-points): from 13 s (bands at 168 k-points) to 32 s (bands at 824 k-points) on 16 vCPUs (AMD EPYC), summing to 10 min.", "BoltzTraP2, band interpolation and Boltzmann transport, 3 runs (11 atoms, 7 bands): from 10 s (473 irreducible k-points) to 16 s (1,217 irreducible k-points) on 4 vCPUs (AMD EPYC), summing to 37 s.", "BoltzTraP2, band interpolation and Boltzmann transport, 2 runs (11 atoms, 7 bands): 33 s (3,724 irreducible k-points) and 5.7 min (9,898 irreducible k-points) on 32 vCPUs (AMD EPYC).", "Together these used 6.1 vCPU-hours."]}}